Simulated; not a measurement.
{"formula": "C16H32N6NiO14", "space_group": "P-1", "property": "magnetic ground state among collinear orders", "method": {"name": "r²SCAN+rVV10", "program": "dft", "known_error": "On insulators without a U in our tests, it told rightly whether a magnet has a net moment or is an antiferromagnet in 124 of 135, missed measured ordered moments by 0.4 μB on average, and gave an order to 9 of 22 that really have none. Its competing phases and elements may have used any of our builds. Put on one zero, their energies agreed within 0.13 meV per atom in nine of ten, but about one magnetic run in fifty ended in another state."}, "notes": ["The moments are spins alone, and a site's is that within a sphere whose radius is about 0.4 of its atom's shortest bond.", "A label such as N2 counts that element's sites, in the structure's order.", "Without a U, the gap in r²SCAN+rVV10 of a compound with moments on an open d shell can be several times too narrow."], "caution": "Some of these results are doubtful; see the notes after them.", "structure": {"cell": {"a": 7.442, "b": 8.696, "c": 9.721, "alpha": 108.58, "beta": 96.26, "gamma": 96.19}, "sites": [["N", "2i", 0.0184, 0.1295, 0.3197], ["N", "2i", 0.0626, 0.1686, 0.2074], ["N", "2i", 0.0848, 0.2559, 0.4419], ["H", "2i", 0.0363, 0.3688, 0.6539], ["H", "2i", 0.0563, 0.8421, 0.4267], ["H", "2i", 0.1422, 0.7344, 0.0121], ["H", "2i", 0.2032, 0.8793, 0.1629], ["H", "2i", 0.2189, 0.3805, 0.062], ["H", "2i", 0.2573, 0.1366, 0.8892], ["H", "2i", 0.242, 0.4762, 0.8629], ["H", "2i", 0.2816, 0.5799, 0.6144], ["H", "2i", 0.3137, 0.9693, 0.8996], ["H", "2i", 0.3198, 0.6477, 0.8515], ["H", "2i", 0.3355, 0.0313, 0.402], ["H", "2i", 0.3894, 0.6545, 0.2121], ["H", "2i", 0.4187, 0.7519, 0.4815], ["H", "2i", 0.4955, 0.9468, 0.3373], ["H", "2i", 0.445, 0.149, 0.0908], ["H", "2i", 0.5043, 0.8702, 0.7597], ["Ni", "1a", 0, 0, 0], ["C", "2i", 0.0625, 0.2496, 0.5858], ["C", "2i", 0.1602, 0.3237, 0.2558], ["C", "2i", 0.1766, 0.3812, 0.4094], ["C", "2i", 0.2269, 0.1996, 0.661], ["C", "2i", 0.2351, 0.4219, 0.1806], ["C", "2i", 0.2692, 0.536, 0.4958], ["C", "2i", 0.3281, 0.5747, 0.2655], ["C", "2i", 0.3451, 0.6305, 0.4204], ["O", "2i", 0.1019, 0.83, 0.0815], ["O", "2i", 0.2585, 0.0663, 0.9523], ["O", "2i", 0.2649, 0.2655, 0.7978], ["O", "2i", 0.2209, 0.5898, 0.8819], ["O", "2i", 0.3086, 0.0935, 0.5827], ["O", "2i", 0.385, 0.9907, 0.3093], ["O", "2i", 0.4501, 0.8266, 0.8304]], "relaxed_in": "r²SCAN+rVV10", "starting_structure": "a measured one from the Crystallography Open Database"}, "values": {"magnetic_order": "ferromagnetic", "kind_of_order_is_decided_in_this_method": false, "net_moment_μB_per_formula_unit": 2.0, "magnetisation_T": 0.04, "site_moments_μB": {"N2": 0.03, "Ni": 1.68}}, "ground_state": {"method": "r²SCAN+rVV10", "program": "dft", "energy_above_hull_meV_per_atom": 151}, "notes_on_the_results": {"notes": ["Its volume ends 7% smaller than in the measured structure from which it began. The calculation leaves out thermal and zero-point expansion.", "The magnetic order is undecided, since the lowest states are too close to rank with confidence. One of them has opposed spins and no net moment, and the values are for another. The spins lie 7.4 Å or more apart and hardly couple, so they would be paramagnetic at all but the lowest temperatures.", "This is the lowest state found from nine collinear starts. With the full k-points, and relaxed only where that promised a gain, the best other state, in which the share of Ni–Ni pairs that are opposed is all at 7.44 Å, none at 8.70 Å and all at 9.72 Å, lies within 0.1 meV per Ni of it.", "Removing the spin costs 2.0 eV with no atom moved, so that wasn't relaxed."]}}